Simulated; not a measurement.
{"formula": "BaAl(BO3)F2", "space_group": "P-62c", "property": "point defect", "of": {"defect": "La on Ba's site"}, "method": {"name": "r²SCAN supercell at one k-point, searched from several starting structures in PBEsol, relaxed in VASP, given its energies by single points in our DFT code, corrected for its size, and set against HSE06's band edges", "program": "VASP 6.6.1 for the supercells' structures, with our DFT code for their energies, our DFT code for the band edges and the permittivity, and pydefect 0.10.1 for the correction", "known_error": "Twenty donors' levels were 0.15 eV from measured ones on average, but the seven deeper than 0.1 eV were 0.4 off and the worst 1.4; formation energies were 0.5 eV off for Schottky and Frenkel pairs, nearly all in halides, and a like calculation of neutral oxygen vacancies was 0.8 eV off. All those tests but the oxygen vacancies' had VASP's energies for the supercells, and not our DFT code's. The cells weren't relaxed again in our DFT code, which would usually change the energies only slightly. A capture's relaxation and emission peak are more sensitive to that."}, "notes": ["Charges from +1 to −3 were calculated, in a supercell of 64 atoms whose images lie 9.8 Å apart. There, at one mean-value k-point, away from Γ, VASP relaxed 19 defect structures with PBEsol, and then, with r²SCAN, the best at each charge that the defect held. A relaxation stops, often at its first step in the second functional, once it is predicted to gain under 4 meV more in the first or 8 meV in the second, and that gain is counted. One that runs out of steps may have up to 50 meV left. The size correction (after Kumagai and Oba) uses a static permittivity of 8.7 to 9.3 by axis.", "Where La has a partly filled d or f shell, its levels are less sure, since r²SCAN misplaces such a shell.", "The remaining notes are on the crystal's structure and ground state.", "The gap in r²SCAN is typically 20 to 30% too narrow, by our tests."], "caution": "Some of these results are doubtful; see the notes after them.", "values": {"host_band_gap_eV": 8.3, "stable_charges": [1, -1, -3], "further_charges_may_be_stable": true, "transition_levels": [{"charges": "+1/-1", "above_valence_band_eV": 7.14, "below_conduction_band_eV": 1.17}, {"charges": "-1/-3", "above_valence_band_eV": 7.85, "below_conduction_band_eV": 0.45}], "formation_energy_with_fermi_level_at_valence_band_top_eV": {"+1": -3.99, "0": 3.21, "-1": 10.28, "-2": 18.16, "-3": 25.98}, "formation_energy_with_fermi_level_in_mid_gap_eV": 0.16, "growth_for_these_energies": {"favours_the_defect": "most", "chemical_potentials_from_elements_at_0_K_eV": {"La": -3.7, "Ba": -3.18}, "in_equilibrium_with": ["solid Al₅O₆(BO₃) from the Materials Project", "solid B₆O from the Materials Project", "solid LaF₃ from the Materials Project", "solid LaBO₃ from the Materials Project", "solid LaAl₃(BO₃)₄ (structure by analogy)"]}, "capture_of_a_carrier": {"charge_before": -1, "captures": "hole", "zero_phonon_line_eV": 7.08, "relaxation_energy_eV": 1.7, "mean_phonon_energy_meV": 82, "huang_rhys_factor": null, "classical_barrier_to_nonradiative_capture_eV": 4.25, "emission_peak_if_radiative_eV": 5.38, "emission_width_at_300_K_eV": 0.92}}, "structure": {"cell": {"a": 4.887, "c": 9.373}, "sites": [["Ba", "2a", 0, 0, 0], ["Al", "2c", "1/3", "2/3", 0.25], ["B", "2d", "2/3", "1/3", 0.25], ["O", "6h", 0.3829, 0.0555, 0.25], ["F", "4f", "1/3", "2/3", 0.0538]], "relaxed_in": "r²SCAN", "starting_structure": "a measured one from the Crystallography Open Database"}, "ground_state": {"method": "r²SCAN", "program": "our DFT code", "energy_above_hull_meV_per_atom": 0, "magnetic_order": "none"}, "notes_on_the_results": {"notes": ["Aligned by the mean electrostatic potential, HSE06's valence-band top lies 0.91 eV below r²SCAN's, and its conduction-band bottom 0.21 eV above r²SCAN's, whose gap is 7.18 eV with the supercell's settings. Unless it is said below, a deep level stays put while those edges move, so its depth changes by that edge's shift.", "The formation energies and levels are from single points in our DFT code with r²SCAN, at the same k-point, on the structures that VASP relaxed: the perfect cell's and the defect's at charges of +1, 0, −1, −2 and −3. The elements' energies are our DFT code's too, as the chemical potentials are. The structures, the spins, the orbitals that decide which states count and the relaxation that follows a capture are VASP's. So are r²SCAN's own gap and band edges above, and the energy by which the perfect crystal traps a carrier, which therefore compares only roughly with the energies here.", "The level (+1/−1) takes more than one electron at once, but there the charge 0 lies 0.06 eV higher, so near that a negative U isn't shown. The level (−1/−3) takes more than one electron at once, but there the charge −2 lies 0.03 eV higher, so near that a negative U isn't shown.", "At a charge of +1, it has 6 F at 2.66 Å and 6 O at 2.80 Å, where Ba had 6 F at 2.87 Å and 6 O at 2.93 Å. At a charge of −1, it has 3 F at 2.51 to 2.57 Å, 5 O at 2.53 to 3.15 Å and 1 B at 2.64 Å, where Ba had 6 F at 2.87 Å and 6 O at 2.93 Å (of which 1 O is now 3.61 Å away and 3 F are now 3.20 to 3.63 Å away), and lies 0.7 Å off the site. At a charge of −3, it has 4 F at 2.51 to 2.89 Å, 4 O at 2.65 to 3.14 Å and 2 B at 2.73 Å, where Ba had 6 F at 2.87 Å and 6 O at 2.93 Å (of which 2 O are now 3.48 to 3.59 Å away and 2 F are now 3.75 to 3.80 Å away), and lies 0.9 Å off the site.", "At a charge of −1 the defect can capture a hole from the valence-band top, which frees 7.08 eV. The atoms then move, by 4.7 amu^½ Å in mass-weighted distance, and give 1.70 eV to phonons, so the emission peaks at 5.38 eV. Of that relaxation, 0.51 eV is the correction for the cell's size, mostly for the ions' polarisation beyond it. The motion and its forces are only those within the cell. By the forces that set off that motion, the phonons' mean energy is 82 meV, and so the Huang–Rhys factor is 21. That makes the band 0.88 eV wide at half its height in the cold, and 0.92 eV at 300 K. The two states' parabolas cross 4.2 eV up, which is the classical barrier to capture without light. Any error in HSE06's gap passes into these energies. This capture is at the level (0/−1), 7.08 eV above the valence-band top and 1.23 eV below the conduction-band bottom. That isn't among the levels above, since the state at a charge of 0 misses being stable by 0.06 eV where it comes nearest. In that state, with one unpaired electron and 63% of the atoms' spin on one La, it has 5 F at 2.56 to 3.07 Å, 5 O at 2.69 to 2.97 Å and 1 B at 3.11 Å, where Ba had 6 F at 2.87 Å and 6 O at 2.93 Å (of which 1 O is now 3.30 Å away and 1 F is now 3.25 Å away), and lies 0.4 Å off the site. Stiff modes rule the phonons' mean energy, and far softer ones the atoms' motion, so that Huang–Rhys factor can't be trusted. The hole is taken from its band's edge, though by this method it first traps itself in this crystal, by 1.19 eV, which would lower the zero-phonon line by as much. In our tests in GaN, this method's emission peaks were 0.15 to 0.9 eV too low.", "F₂ and O₂ are taken as no richer than at 1000 K and 1 bar, and all else is at 0 K. With the Fermi level less than 3.99 eV above the valence-band top its energy is below zero, so it would form until it had pushed the Fermi level back.", "By this method, the last electron at a charge of −3 is bound hardly more deeply, if at all, than one that traps itself in the perfect crystal, which gains 1.10 eV with its self-interaction avoided. So it may belong or pass to the host, and that charge may not be stable. This La has its usual valence at a charge of +1, so at −1 and −3 the last electrons may be trapped on the host's atoms beside it. Only the nearest neighbours are listed, so longer bonds may be left out. HSE06 often makes so wide a gap too narrow, by a few tenths of an eV or, in the widest, by over 2 eV, so levels may lie further from one edge or both than is given, and one just inside the true gap may be missed. The edges' error also passes into the formation energies of charged states, and of those with a shallow or localised carrier.", "The remaining notes are on the crystal's structure and ground state.", "The crystal's relaxation began in space group P-6 with 16 atoms in the primitive cell, and ended within 0.03 Å of the higher symmetry of space group P-62c."]}, "run_times": {"this_property": ["Our DFT code, r²SCAN single point, 7 runs: from 14 s (16 atoms, 75 k-points) to 56 s (64 atoms, 1 k-point, spin-polarised) on 4 vCPUs, summing to 3.7 min.", "Our DFT code, HSE06 single point with band energies (16 atoms, 32 k-points, bands at 2 k-points): 30 s on 16 vCPUs (AMD EPYC).", "Our DFT code, r²SCAN single point with band energies (16 atoms, 108 k-points, bands at 4 k-points): 13 s on 4 vCPUs (AMD EPYC).", "Our DFT code, r²SCAN DFPT Γ-point phonons, permittivity and Born charges with their ground state (16 atoms, 75 k-points, further k-points of its own for the field's response): 26 s on 16 vCPUs (AMD EPYC).", "pydefect, finite-size charge corrections, 21 runs: 2 to 4 s each on 4 vCPUs (AMD EPYC), summing to 65 s.", "Its runs, timed or not, include those on the perfect crystal, and any on an element, but not those behind its hull of competing phases."]}}